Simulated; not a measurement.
{"formula": "CaSi2O5", "space_group": "C2/c", "property": "elastic stiffness", "method": {"name": "r²SCAN, from the stresses under strains of about 1% with the atoms relaxed, at 0 K", "program": "dft", "known_error": "In our tests of r²SCAN on semiconductors and insulators without moments, the bulk modulus was typically 6% from the measured one (167 crystals), and the shear modulus 4%, mostly too high (57)."}, "notes": ["The constants are the independent ones, in Voigt's notation, with x along a and y in the plane of a and b.", "The first three moduli are a polycrystal's, as Hill's means of Reuss's and Voigt's bounds, and they give the sound speeds and the Debye temperature. The hydrostatic bulk modulus is a single crystal's, in the limit of zero pressure. The minimum conductivity is Cahill's estimate of what vibrations alone would carry in the same solid fully disordered, at high temperature, and isn't the crystal's.", "An elastically stable crystal can still have unstable vibrations.", "The remaining notes are on the crystal's structure and ground state.", "The gap in r²SCAN is typically 20 to 30% too narrow, by our tests."], "caution": "Some of these results are doubtful; see the notes after them.", "structure": {"cell": {"a": 6.355, "b": 8.393, "c": 6.561, "beta": 113.35}, "sites": [["Ca", "4e", 0, 0.3286, 0.25], ["Si", "4a", 0, 0, 0], ["Si", "4e", 0, 0.6858, 0.25], ["O", "4e", 0, 0.0593, 0.25], ["O", "8f", 0.0958, 0.2003, 0.6037], ["O", "8f", 0.1977, 0.4332, 0.9129]], "relaxed_in": "r²SCAN", "starting_structure": "a guess, made by putting other elements into another crystal's structure, and relaxing or resizing it with learned potentials"}, "values": {"bulk_modulus_GPa": 181, "shear_modulus_GPa": 76.5, "young_modulus_GPa": 201, "poisson_ratio": 0.32, "elastically_stable": true, "elastic_constants_GPa": {"C11": 276, "C12": 92.3, "C13": 95.8, "C22": 420, "C23": 120, "C33": 381, "C44": 28.6, "C55": 114, "C66": 97.1, "C15": 51.7, "C25": 10.4, "C35": -7.6, "C46": 29.7}, "density_g_per_cm3": 3.64, "hydrostatic_bulk_modulus_GPa": 175, "bulk_modulus_bounds_GPa": [175, 188], "shear_modulus_bounds_GPa": [53.8, 99.2], "universal_anisotropy_index": 4.3, "bulk_over_shear_modulus": 2.37, "young_moduli_along_x_y_z_GPa": [218, 367, 323], "linear_compressibilities_along_x_y_z_per_TPa": [2.92, 1.36, 1.43], "longitudinal_sound_speed_km_per_s": 8.82, "transverse_sound_speed_km_per_s": 4.58, "mean_sound_speed_km_per_s": 5.13, "debye_temperature_K": 708, "minimum_lattice_thermal_conductivity_W_per_m_K": 2.2}, "measured": ["The measured bulk modulus is 178.2 GPa, by high-pressure x-ray diffraction, on a single crystal (Angel et al., American Mineralogist, 1999).", "A bulk modulus that is fitted to volumes under pressure depends on how fast the fit lets it rise with pressure, and can be off by several per cent. At room temperature it also tends to lie below its value at 0 K.", "Measured: bulk modulus 178.2 GPa (titanite A2/a, isothermal, A2/a phase stable above about 0.2 GPa, K' fixed at 4, high-pressure X-ray diffraction).", "Measured: bulk modulus 178.2 GPa (titanite structure, A2/a, isothermal, high-pressure phase, K' fixed at 4, high-pressure X-ray diffraction)."], "ground_state": {"method": "r²SCAN", "program": "dft", "energy_above_hull_meV_per_atom": 61, "magnetic_order": "none"}, "notes_on_the_results": {"notes": ["The crystal is so anisotropic that its polycrystal's shear modulus, and what follows from that, is only a rough guide.", "The remaining notes are on the crystal's structure and ground state.", "The crystal's relaxation began in space group P-1 with 16 atoms in the primitive cell, and ended within 0.03 Å of the higher symmetry of space group C2/c."]}, "run_times": {"this_property": ["r²SCAN relaxation in a fixed cell for the elastic constants, 13 runs (16 atoms, 120 k-points): from 8 s (4 steps) to 18 s (5 steps) on 16 vCPUs (AMD EPYC), summing to 2.8 min."]}}